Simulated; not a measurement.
{"layers_of": "N(CH3)2", "formula": "C2H6N", "series": "Only the coverage changes.", "face": "NbSi₂(10-12)", "about": "Part of a network of reactions for the thermal atomic layer deposition of NbSi2 on itself. The slab was cut from the crystal at rev-vdW-DF2's lattice (a = 4.810, c = 6.607 Å), and is 7.6 Å thick, with its lowest 52% of atoms held and Si outermost. In rev-vdW-DF2 it had the lowest surface energy, by only 1 to 3%, of 24 endings of 6 low-index faces that aren't polar, each in its smallest cell, at chemical potentials midway between those of the film's equilibria with its two neighbouring solids. In rev-vdW-DF2's tests of this slab with Cl, CO and an adatom, a finer k-mesh than the energies' moved an energy of adsorption by up to 0.006 eV (0.5%), a wider cell (where the site was the same) by 0.01 eV (1.0%), and more held layers by 0.03 eV (2.5%), where the percentages are of those energies' mean size.", "method": "Plane-wave PAW DFT in our DFT code. rev-vdW-DF2 made the structures and vibrations, from starts that learned potentials proposed, and r²SCAN+rVV10, optB88-vdW and RPBE are single points on those structures. optB88-vdW is close kin to rev-vdW-DF2, so their agreement shows little. RPBE has no dispersion, so it binds large fragments too weakly, to the slab and to each other. A star marks what is adsorbed. Energies are electronic, with no zero-point energy unless they say so. PET-MAD ran with D3 dispersion. The slab is Nb27Si60, with its lowest 45 atoms held, in a cell of 1.53 nm² by 25 Å, with a dipole correction. Its k-mesh is 2×2 shifted for structures and 3×3 shifted for energies, which are extrapolated from a Gaussian smearing of 0.2 eV. Each energy had a search for lower electronic states. rev-vdW-DF2's also tested for a magnet, and the other methods have spin only where it found one. Each layer is the lowest that was found with every copy whole and touching the slab, and with no atom of the slab over about 1.8 Å from its site. It has to repeat with the cell, so an order that doesn't fit is missed. Copies may not come within bonding distance, of about 1.25 single bonds, except by metal, Si or B atoms, or as bare P. Nothing here tests a layer against breaking up, or against a compound of the film.", "known_errors": ["Against 9 binding energies of H, O and small molecules on Ru, Rh and Ir, derived from measurements, the mean absolute error was 0.33 eV (29% of the mean size) in rev-vdW-DF2, 0.49 (43%) in r²SCAN+rVV10, 0.33 (29%) in optB88-vdW and 0.29 (25%) in RPBE. In rev-vdW-DF2, all of them were too strong. RPBE's error is mostly that of NH₃ and two alkanes, which it binds too weakly or not at all. In rev-vdW-DF2, 7 differences between them of over 0.2 eV (0.61 on average) were 25% off, and 100% had the right sign. So rev-vdW-DF2 missed our pass mark (0.2 eV and 25%, with differences under 50% off and 85% right in sign). Trends between faces are barely tested. No measured case had a halogen, a precursor or a large ligand, or was on Mo or a compound.", "Against the 7 densest layers seen in vacuum on Ru and Rh, the mean absolute error was 0.10 of a layer (17% of the mean size) in rev-vdW-DF2, 0.14 (23%) in r²SCAN+rVV10, 0.10 (17%) in optB88-vdW and 0.08 (14%) in RPBE. Ours end where one more molecule binds by under 30 kT, partly at assumed temperatures, and Cl's and Br's were 56% and 31% too dense in rev-vdW-DF2, though slow sticking may limit the measured ones. Against 2 measured falls of binding with coverage on Ru, the mean absolute error was 0.18 eV (41% of the mean size) in rev-vdW-DF2, 0.15 (34%) in r²SCAN+rVV10, 0.18 (40%) in optB88-vdW and 0.07 (16%) in RPBE. So rev-vdW-DF2 met our pass mark (20% in the layers, and 0.2 eV and 50% in the falls). No measured case was of a large ligand, or on Mo or a compound.", "For 42 random fragments and faces, a search twice as long from another seed differed by 0.010 eV a copy on average over 216 counts (4% of their mean change with coverage), and 0.24 at worst, where no atom of the slab had moved by over 0.8 Å. Where one had, it was 0.037 eV a copy on average over 69 counts (11% of their mean change with coverage), and 0.23 at worst.", "In 54 random cases with no spin in the narrower cells, VASP's r²SCAN+rVV10 gave the changes in a copy's mean energy with coverage within 0.011 eV of this program's on average (2.4% of their mean size), and 0.05 eV at worst."], "search": "At each count the learned potential PET-MAD began 48 to 96 relaxations, of ordered and random arrangements and of changes to the lowest. Another learned potential also ranked the lowest, with short anneals. DFT relaxed up to 5 of each count, and a lower one may exist.", "reaction": "2 CH4(g) + NH3(g) → N(CH3)2* + 2.5 H2(g)", "how_to_read": "A further copy's energy is the mean for those added since the row before. Structures have z from the clean slab's highest atom, and leave out H. Distances between copies leave out H.", "clean_face_in_rev-vdW-DF2": {"sides_Å": [[14.34, 0.0], [-4.66, 10.7]], "repeats_of_its_smallest_cell": 3, "work_function_eV": 4.98, "highest_atoms_Å": "Si 5.95 6.00 -2.35; Si 2.73 2.43 -2.35; Si 9.18 9.56 -2.35; Si 8.94 4.89 -1.90; Si 5.71 1.33 -1.90; Si -2.18 8.46 -1.90; Si 10.46 1.90 -1.39; Si 2.58 9.04 -1.39; Si -0.65 5.47 -1.39; Nb 6.76 8.52 -1.57; Nb 3.54 4.95 -1.57; Nb 0.31 1.38 -1.57; Nb 6.58 3.77 -1.20; Nb 3.36 0.20 -1.20; Nb 9.81 7.34 -1.20; Nb 7.97 0.89 -0.74; Nb 0.08 8.02 -0.74; Nb 11.19 4.45 -0.74; Si 12.27 0.23 -0.66; Si 4.38 7.36 -0.66; Si 1.15 3.80 -0.66; Si 7.43 6.20 -0.40; Si 4.20 2.64 -0.40; Si -3.68 9.77 -0.40; Si 4.93 9.74 -0.03; Si 1.70 6.17 -0.03; Si 12.81 2.60 -0.03; Si 8.92 3.30 0.00; Si 1.03 10.43 0.00; Si -2.19 6.86 0.00"}, "layers": [{"copies": 1, "per_nm²": 0.7, "each_further_copy_eV": {"rev-vdW-DF2": 0.54, "r²SCAN+rVV10": 0.69, "optB88-vdW": 0.5, "RPBE": 1.75, "range": "1.25 eV, 144% of their mean size (0.19 eV without RPBE)", "signs": "agree"}, "in_rev-vdW-DF2": {"copies_by_their_bonds": {"N to 1 Nb and 1 Si": 1}, "bonds_to_the_slab_Å": {"N–Nb": "2.37", "N–Si": "1.83"}, "mean_bader_charge_e": -0.72, "work_function_eV": 4.46, "largest_move_of_a_slab_atom_Å": 0.18, "structure_Å": "C 10.44 2.82 2.16; N 9.94 3.89 1.25; C 9.51 5.03 2.09"}}, {"copies": 3, "per_nm²": 2.0, "each_further_copy_eV": {"rev-vdW-DF2": 0.6, "r²SCAN+rVV10": 0.75, "optB88-vdW": 0.54, "RPBE": 1.84, "range": "1.30 eV, 139% of their mean size (0.21 eV without RPBE)", "signs": "agree"}, "mean_of_all_copies_eV": {"rev-vdW-DF2": 0.58, "r²SCAN+rVV10": 0.73, "optB88-vdW": 0.53, "RPBE": 1.81}, "in_rev-vdW-DF2": {"copies_by_their_bonds": {"N to 1 Nb and 1 Si": 3}, "bonds_to_the_slab_Å": {"N–Nb": "2.38", "N–Si": "1.84"}, "to_the_nearest_other_copy_Å": "4.46", "mean_bader_charge_e": -0.75, "work_function_eV": 3.68, "largest_move_of_a_slab_atom_Å": 0.55, "structure_Å": "C 9.50 5.04 2.13; N 9.94 3.92 1.27; C 10.51 2.87 2.15; C 7.28 -0.70 2.15; N 6.71 0.35 1.27; C 6.27 1.47 2.13; C -0.60 6.44 2.15; N -1.17 7.49 1.27; C -1.61 8.61 2.13"}}, {"copies": 5, "per_nm²": 3.3, "each_further_copy_eV": {"rev-vdW-DF2": 1.28, "r²SCAN+rVV10": 1.5, "optB88-vdW": 1.15, "RPBE": 2.48, "range": "1.33 eV, 83% of their mean size (0.35 eV without RPBE)", "signs": "agree"}, "mean_of_all_copies_eV": {"rev-vdW-DF2": 0.86, "r²SCAN+rVV10": 1.04, "optB88-vdW": 0.78, "RPBE": 2.08}, "in_rev-vdW-DF2": {"copies_by_their_bonds": {"N to 1 Nb and 1 Si": 3, "N to 1 Si": 2}, "bonds_to_the_slab_Å": {"N–Nb": "2.37 to 2.43", "N–Si": "1.76 to 1.85"}, "to_the_nearest_other_copy_Å": "3.17 to 3.96", "mean_bader_charge_e": -0.75, "work_function_eV": 3.5, "largest_move_of_a_slab_atom_Å": 0.31, "structure_Å": "C 7.23 -0.75 2.15; N 6.70 0.32 1.27; C 6.24 1.43 2.13; C 10.26 2.69 2.19; N 9.93 3.83 1.30; C 9.66 4.99 2.16; C -0.61 6.58 2.18; N -1.19 7.56 1.25; C -1.66 8.70 2.06; C 7.11 7.58 2.16; N 6.92 6.38 1.37; C 6.11 5.39 2.05; C -0.47 0.81 2.35; N -0.93 2.10 1.88; C -0.63 3.16 2.82"}}, {"copies": 6, "per_nm²": 3.9, "each_further_copy_eV": {"rev-vdW-DF2": 1.36, "r²SCAN+rVV10": 1.57, "optB88-vdW": 1.21, "RPBE": 2.68, "range": "1.47 eV, 86% of their mean size (0.36 eV without RPBE)", "signs": "agree"}, "mean_of_all_copies_eV": {"rev-vdW-DF2": 0.94, "r²SCAN+rVV10": 1.13, "optB88-vdW": 0.85, "RPBE": 2.18}, "in_rev-vdW-DF2": {"copies_by_their_bonds": {"N to 1 Nb and 1 Si": 3, "N to 1 Si": 3}, "bonds_to_the_slab_Å": {"N–Nb": "2.39 to 2.44", "N–Si": "1.75 to 1.85"}, "to_the_nearest_other_copy_Å": "3.14 to 3.53", "mean_bader_charge_e": -0.75, "work_function_eV": 3.46, "largest_move_of_a_slab_atom_Å": 0.34, "structure_Å": "C 7.29 -0.59 2.17; N 6.70 0.40 1.25; C 6.19 1.51 2.08; C 10.20 2.61 2.16; N 9.92 3.79 1.30; C 9.67 4.93 2.19; C -0.82 6.54 2.25; N -1.24 7.56 1.27; C -1.69 8.73 2.03; C 7.22 7.61 2.14; N 7.02 6.40 1.36; C 6.20 5.43 2.05; C -0.32 0.96 2.38; N -0.93 2.18 1.91; C -0.95 3.21 2.93; C 2.50 6.65 2.88; N 2.28 5.62 1.88; C 2.64 4.30 2.37"}}, {"copies": 7, "per_nm²": 4.6, "mean_of_all_copies_eV": {"rev-vdW-DF2": 1.07, "r²SCAN+rVV10": 1.25, "optB88-vdW": 0.97, "RPBE": 2.36}, "in_rev-vdW-DF2": {"copies_by_their_bonds": {"N to 1 Si": 4, "N to 1 Nb and 1 Si": 3}, "bonds_to_the_slab_Å": {"N–Nb": "2.40 to 2.50", "N–Si": "1.75 to 1.85"}, "to_the_nearest_other_copy_Å": "3.02 to 3.34", "mean_bader_charge_e": -0.76, "work_function_eV": 3.39, "largest_move_of_a_slab_atom_Å": 0.91, "structure_Å": "C 6.17 4.86 1.70; N 6.93 6.02 1.30; C 7.11 7.02 2.33; C 0.74 1.75 2.19; N -0.37 2.65 1.92; C -0.94 3.20 3.13; C 2.23 4.79 2.52; N 2.71 5.97 1.84; C 3.49 6.81 2.72; C -0.60 6.52 2.18; N -1.17 7.52 1.25; C -1.65 8.65 2.06; C 5.36 10.46 3.12; N 6.19 10.21 1.96; C 7.59 10.18 2.33; C 10.24 2.77 2.19; N 9.95 3.89 1.26; C 9.67 5.06 2.11; C 2.24 9.79 2.16; N 1.92 10.95 1.30; C 1.40 12.03 2.15"}}, {"copies": 8, "per_nm²": 5.2, "mean_of_all_copies_eV": {"rev-vdW-DF2": 1.24, "r²SCAN+rVV10": 1.41, "optB88-vdW": 1.14, "RPBE": 2.61}, "in_rev-vdW-DF2": {"copies_by_their_bonds": {"N to 1 Si": 5, "N to 1 Nb and 1 Si": 3}, "bonds_to_the_slab_Å": {"N–Nb": "2.38 to 2.45", "N–Si": "1.75 to 1.86"}, "to_the_nearest_other_copy_Å": "3.03 to 3.14", "mean_bader_charge_e": -0.76, "work_function_eV": 3.26, "largest_move_of_a_slab_atom_Å": 0.9, "structure_Å": "C 6.62 4.85 1.92; N 7.12 6.09 1.37; C 7.50 7.08 2.36; C 0.45 1.76 2.26; N -0.65 2.63 1.93; C -1.01 3.43 3.07; C 2.12 5.82 3.08; N 2.89 6.38 1.99; C 4.09 7.00 2.54; C 3.84 3.26 2.41; N 3.72 2.33 1.31; C 3.41 0.98 1.71; C -0.71 6.58 2.15; N -1.30 7.54 1.22; C -1.91 8.59 2.06; C 5.42 10.44 3.14; N 6.23 10.16 1.96; C 7.64 10.23 2.32; C 10.29 2.71 2.13; N 10.01 3.85 1.24; C 9.86 5.03 2.10; C 2.26 9.71 2.15; N 2.06 10.89 1.27; C 1.86 12.06 2.13"}}, {"copies": 9, "per_nm²": 5.9, "mean_of_all_copies_eV": {"rev-vdW-DF2": 1.44, "r²SCAN+rVV10": 1.59, "optB88-vdW": 1.34, "RPBE": 2.89}, "in_rev-vdW-DF2": {"copies_by_their_bonds": {"N to 1 Si": 6, "N to 1 Nb and 1 Si": 3}, "bonds_to_the_slab_Å": {"N–Nb": "2.41", "N–Si": "1.77 to 1.85"}, "to_the_nearest_other_copy_Å": "3.05 to 3.06", "mean_bader_charge_e": -0.76, "work_function_eV": 3.08, "largest_move_of_a_slab_atom_Å": 0.84, "structure_Å": "C 6.74 4.63 1.80; N 7.07 5.95 1.34; C 7.21 6.90 2.43; C 0.94 3.07 2.40; N -0.45 3.04 2.00; C -1.26 3.28 3.18; C 1.97 6.85 3.18; N 2.78 6.61 2.00; C 4.17 6.63 2.40; C 3.98 3.33 2.43; N 3.84 2.39 1.34; C 3.51 1.06 1.80; C -0.83 6.10 2.03; N -1.11 7.31 1.22; C -1.27 8.48 2.10; C 5.19 10.42 3.18; N 6.01 10.17 2.00; C 7.39 10.20 2.40; C 10.28 2.53 2.03; N 10.00 3.74 1.22; C 9.85 4.91 2.10; C 9.96 8.20 1.80; N 10.29 9.52 1.34; C 10.43 10.47 2.43; C 2.40 9.66 2.03; N 2.11 10.88 1.22; C 1.96 12.04 2.10"}}, {"copies": 10, "per_nm²": 6.5, "mean_of_all_copies_eV": {"rev-vdW-DF2": 1.77, "r²SCAN+rVV10": 1.91, "optB88-vdW": 1.69, "RPBE": 3.29}, "in_rev-vdW-DF2": {"copies_by_their_bonds": {"N to 1 Si": 4, "C to 1 Nb; H to 1 Nb; N to 1 Si": 2, "N to 1 Nb and 1 Si": 2, "C to 1 Nb; H to 1 Nb; N to 2 Si": 1, "H to 1 Nb; N to 1 Si": 1}, "bonds_to_the_slab_Å": {"C–Nb": "2.63 to 2.71", "H–Nb": "2.05 to 2.21", "N–Nb": "2.43 to 2.54", "N–Si": "1.78 to 1.98"}, "to_the_nearest_other_copy_Å": "2.72 to 3.09", "mean_bader_charge_e": -0.79, "work_function_eV": 2.85, "largest_move_of_a_slab_atom_Å": 1.05, "structure_Å": "C 2.38 4.94 2.82; N 1.71 6.05 2.22; C 1.23 6.94 3.25; C 0.76 2.17 2.00; N -0.55 2.78 1.91; C -0.99 3.24 3.21; C 10.31 9.97 2.69; N 10.13 9.45 1.34; C 9.43 8.21 1.31; C 6.84 4.59 1.71; N 7.14 5.94 1.32; C 6.94 6.87 2.42; C 3.76 7.93 1.97; N 3.60 7.23 0.67; C 4.32 5.96 0.67; C 10.34 2.63 2.05; N 10.00 3.79 1.22; C 9.77 4.91 2.15; C -1.25 5.92 2.03; N -1.36 7.18 1.25; C -1.75 8.24 2.17; C 5.08 10.32 3.21; N 6.00 10.24 2.08; C 7.35 10.38 2.57; C 4.48 2.77 2.59; N 4.00 2.20 1.35; C 3.36 0.94 1.59; C 7.16 1.11 1.70; N 6.29 -0.04 1.74; C 5.86 -0.40 3.08"}}, {"copies": 11, "per_nm²": 7.2, "mean_of_all_copies_eV": {"rev-vdW-DF2": 2.19, "r²SCAN+rVV10": 2.36, "optB88-vdW": 2.1, "RPBE": 3.76}, "in_rev-vdW-DF2": {"copies_by_their_bonds": {"N to 1 Si": 6, "C to 1 Nb; H to 1 Nb; N to 1 Nb and 1 Si": 2, "H to 1 Nb; N to 1 Nb and 1 Si": 1, "C to 1 Nb; H to 1 Nb; N to 1 Si": 1, "N to 1 Nb and 1 Si": 1}, "bonds_to_the_slab_Å": {"C–Nb": "2.64 to 2.72", "H–Nb": "1.98 to 2.14", "N–Nb": "2.37 to 2.67", "N–Si": "1.74 to 1.88"}, "to_the_nearest_other_copy_Å": "2.80 to 3.13", "mean_bader_charge_e": -0.77, "work_function_eV": 2.91, "largest_move_of_a_slab_atom_Å": 1.61, "structure_Å": "C 12.22 3.27 4.13; N 12.44 2.55 2.88; C 13.37 1.47 3.16; C 12.81 6.79 3.06; N 11.99 6.35 1.95; C 10.75 5.78 2.42; C -0.04 11.64 2.59; N 0.78 10.63 2.00; C 1.22 9.74 3.03; C 6.26 10.13 3.05; N 5.42 10.07 1.88; C 4.03 9.83 2.24; C 3.28 3.77 1.97; N 4.06 3.85 0.73; C 5.31 4.55 0.99; C -2.90 11.04 1.87; N -2.26 10.21 0.84; C -1.53 9.12 1.47; C 6.90 7.29 2.43; N 7.52 6.28 1.60; C 7.93 5.25 2.53; C 4.07 6.78 2.76; N 2.69 6.86 2.35; C 1.91 6.81 3.58; C 0.29 4.67 2.03; N 0.79 4.23 0.77; C 0.69 2.83 0.53; C 9.80 8.56 2.09; N 9.60 8.79 0.65; C 8.25 9.29 0.50; C 9.36 2.10 2.61; N 8.41 2.22 1.52; C 7.11 2.25 2.18"}}, {"copies": 12, "per_nm²": 7.8, "mean_of_all_copies_eV": {"rev-vdW-DF2": 2.71, "r²SCAN+rVV10": 2.91, "optB88-vdW": 2.63, "RPBE": 4.36}, "in_rev-vdW-DF2": {"copies_by_their_bonds": {"N to 1 Si": 6, "N to 1 Nb": 3, "C to 1 Nb; H to 1 Nb; N to 1 Nb and 1 Si": 3}, "bonds_to_the_slab_Å": {"C–Nb": "2.49 to 2.54", "H–Nb": "1.92 to 1.95", "N–Nb": "2.12 to 2.46", "N–Si": "1.81 to 1.89"}, "to_the_nearest_other_copy_Å": "2.65 to 2.84", "mean_bader_charge_e": -0.7, "work_function_eV": 3.27, "largest_move_of_a_slab_atom_Å": 1.61, "structure_Å": "C 8.61 9.68 3.34; N 9.37 9.12 2.25; C 10.51 8.50 2.87; C 5.48 5.93 3.39; N 6.36 5.44 2.34; C 7.57 5.11 3.07; C 2.15 2.54 3.36; N 2.90 2.00 2.25; C 4.06 1.41 2.86; C 5.60 11.16 2.08; N 5.00 9.87 1.97; C 5.08 9.22 3.26; C 2.66 7.69 1.98; N 1.88 6.50 1.93; C 1.90 5.88 3.25; C 13.80 4.21 2.00; N 13.11 2.98 1.89; C 12.96 2.36 3.20; C 10.29 3.26 2.07; N 10.70 4.46 1.41; C 10.93 5.43 2.44; C 7.19 0.14 2.58; N 7.43 1.14 1.56; C 7.46 2.33 2.37; C -0.93 7.15 2.31; N -0.37 8.15 1.44; C 0.05 9.16 2.37; C 3.73 4.46 1.60; N 4.06 3.68 0.41; C 5.30 2.97 0.66; C 0.50 0.88 1.66; N 0.97 0.11 0.51; C 2.22 -0.58 0.84; C 6.96 7.99 1.63; N 7.46 7.22 0.49; C 8.73 6.58 0.84"}}], "denser_layers": "The search stopped once further copies bound over 3.5 eV more weakly than a lone one on PET-MAD. Beyond 9 in the cell further copies bind over 3.5 eV more weakly than a lone one in rev-vdW-DF2, so those rows are forced packings. A real layer may saturate well before that, or take up more by rebuilding the face further.", "whether_the_methods_agree_on_further_copies": {"margin_eV": 0.05, "on_each_member's_sign": {"agree": 4, "disagree": 0}, "on_each_pair's_order": {"agree": 5, "disagree": 0, "too_close_to_tell": 1}}, "doubts": ["Some of these results are doubtful; see the notes after them."], "notes_on_the_results": {"doubts": ["With 7, 8, 9, 10, 11, 12 in the cell, atoms of the slab move by up to 1.6 Å, which the listed structures don't show. So those energies include a lifting of atoms or a rebuilding of the face, which wasn't searched for itself. They can lie several eV a cell above the lowest, so no further copy's energy is listed between such a row and the next."]}, "run_times": ["a search for a fragment's layers with the learned potential PET-MAD (195 atoms): 8,173 s on 16 vCPUs (AMD EPYC).", "anneals by molecular dynamics, and relaxations with a learned potential, and not DFT, 10 runs (96 to 195 atoms): 105 to 147 s each on one shared H100.", "relaxations with a learned potential, and not DFT, 10 runs (96 to 195 atoms): 1 to 3 s each on one shared H100.", "rev-vdW-DF2 relaxation of a slab in our DFT code, 42 runs (87 to 195 atoms): 33 to 623 s each on 16 vCPUs (AMD EPYC).", "rev-vdW-DF2 single point on a slab in our DFT code, with a search for lower electronic states, 12 runs (87 to 195 atoms): 16 to 539 s each on 16 vCPUs (AMD EPYC).", "r²SCAN+rVV10 single point on a slab in our DFT code, with a search for lower electronic states, 11 runs (87 to 195 atoms): 89 to 327 s each on 16 vCPUs (AMD EPYC).", "optB88-vdW single point on a slab in our DFT code, with a search for lower electronic states, 11 runs (87 to 195 atoms): 48 to 257 s each on 16 vCPUs (AMD EPYC).", "RPBE single point on a slab in our DFT code, with a search for lower electronic states, 11 runs (87 to 195 atoms): 24 to 88 s each on 16 vCPUs (AMD EPYC)."]}